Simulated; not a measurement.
{"formula": "ZrV3B4", "space_group": "Pmm2", "property": "electric field gradients and quadrupole couplings", "method": {"name": "r²SCAN", "program": "dft", "known_error": "In our tests on 74 crystals, 83 quadrupole couplings of various elements lay typically 10% from the measured ones, and within 25% four times in five, though small ones can be far off."}, "notes": ["The gradients are for atoms at rest. Vzz is the tensor's principal value of largest size. A coupling is the size of eQVzz/h, for the isotope's tabulated quadrupole moment Q (Stone, IAEA, INDC(NDS)-0833, 2021). A site's number counts its element's sites in the structure's order."], "caution": "Some of these results are doubtful; see the notes after them.", "values": {"sites": {"Zr": {"Vzz_1e21_V_per_m2": 0.65, "asymmetry": 0.2, "isotope": "91Zr", "quadrupole_coupling_size_MHz": 2.77, "highest_NQR_line_MHz": 0.823}, "V1": {"Vzz_1e21_V_per_m2": -2.82, "asymmetry": 0.57, "isotope": "51V", "quadrupole_coupling_size_MHz": 3.54, "highest_NQR_line_MHz": 0.733}, "V2": {"Vzz_1e21_V_per_m2": -2.83, "asymmetry": 0.49, "isotope": "51V", "quadrupole_coupling_size_MHz": 3.56, "highest_NQR_line_MHz": 0.744}, "V3": {"Vzz_1e21_V_per_m2": -2.22, "asymmetry": 0.93, "isotope": "51V", "quadrupole_coupling_size_MHz": 2.8, "highest_NQR_line_MHz": 0.543}, "B1": {"Vzz_1e21_V_per_m2": -0.14, "asymmetry": 0.77, "Vzz_axis": "along b", "isotope": "11B", "quadrupole_coupling_size_MHz": 0.134, "highest_NQR_line_MHz": 0.073}, "B2": {"Vzz_1e21_V_per_m2": 0.16, "asymmetry": 0.02, "Vzz_axis": "along b", "isotope": "11B", "quadrupole_coupling_size_MHz": 0.156, "highest_NQR_line_MHz": 0.078}, "B3": {"Vzz_1e21_V_per_m2": 0.21, "asymmetry": 0.47, "Vzz_axis": "along a", "isotope": "11B", "quadrupole_coupling_size_MHz": 0.202, "highest_NQR_line_MHz": 0.104}, "B4": {"Vzz_1e21_V_per_m2": 0.43, "asymmetry": 0.24, "Vzz_axis": "along c", "isotope": "11B", "quadrupole_coupling_size_MHz": 0.421, "highest_NQR_line_MHz": 0.212}}}, "structure": {"cell": {"a": 3.025, "b": 3.132, "c": 8.566}, "sites": [["Zr", "1a", 0, 0, 0], ["V", "1b", 0, 0.5, 0.4957], ["V", "1c", 0.5, 0, 0.6901], ["V", "1d", 0.5, 0.5, 0.2289], ["B", "1a", 0, 0, 0.3011], ["B", "1b", 0, 0.5, 0.7681], ["B", "1c", 0.5, 0, 0.4184], ["B", "1d", 0.5, 0.5, 0.8714]], "relaxed_in": "r²SCAN", "starting_structure": "a guess, made by putting other elements into a structure that a learned potential had relaxed, and scaling its cell"}, "ground_state": {"method": "r²SCAN", "program": "dft", "energy_above_hull_meV_per_atom": 111, "magnetic_order": "none"}, "notes_on_the_results": {"notes": ["By Löwdin's projections, B2's p orbital along the axis of Vzz holds 0.92 electrons, and the two across it 0.91 each on average; B3's p orbital along the axis of Vzz holds 0.85 electrons, and the two across it 0.95 each on average; B4's p orbital along the axis of Vzz holds 0.91 electrons, and the two across it 0.89 each on average. These counts move charge from anions to cations, so they compare only between sites with like neighbours, and to about 0.03 electron. In our tests an imbalance of under 0.2 electron followed the gradient poorly.", "At Zr, V1, V2 and V3, a coarser mesh of k-points may change the gradient by up to a quarter, or by 0.04 × 10²¹ V/m² where it is small.", "Where the asymmetry is near 1, Vzz's sign and axis say little."]}, "run_times": {"this_property": ["r²SCAN single point with electric field gradients, 2 runs (8 atoms): 15 s (2,250 k-points) and 24 s (4,760 k-points) on 16 vCPUs (AMD EPYC).", "r²SCAN single point (8 atoms, 1,056 k-points): 32 s on 4 vCPUs (AMD EPYC).", "Together these used 13 vCPU-minutes."]}}